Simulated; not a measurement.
{"formula": "MoPt2", "space_group": "Cmcm", "property": "orbital make-up of the electronic states", "method": {"name": "r²SCAN, with Löwdin's projections of the states", "program": "our DFT code", "known_error": "In our tests on 61 crystals, our DFT code and VASP agreed within 0.05 eV on a centre and 1 point on a share nine times in ten, but another choice of orbitals often changes a share by 10 to 60% of itself, and typically moves a centre by 0.1 eV, or by 0.3 for an early metal's d and 0.7 for a metal's p."}, "notes": ["Our DFT code projects the states on free atoms' orbitals, made orthogonal by Löwdin's method, and our own script averages over energy, so counts and shares are approximate.", "A shell's centre is the mean energy of the middle 80% of its filled states, over all its element's atoms, and its marks are the means around their 10% and 90% points. Its count includes its share of the bonds, so a formally empty shell has one too.", "Energies are from the Fermi level, and states are counted down to −12 eV, or −17 for Mo 4d. A shell may have gaps between its marks, so its centre is a mean and needn't be a level. Weight in a distant band can pull a mark far out, and the centre too.", "Densities of states are of both spins, and are converged to about 5%, except beside narrow peaks and in dips. Those at the Fermi level are averaged over about 0.1 eV, so beside a steep edge they take in its tail.", "The rest of the states lies in shells that aren't named, such as most elements' outer s, or in no orbital, as between the atoms. Most metals' empty p shells aren't projected on, so their neighbours' counts and shares take in part of that weight.", "These states are calculated without spin–orbit coupling, which would split Pt 5d."], "caution": "The crystal's structure or ground state is in some doubt; see the notes after the results.", "values": {"filled_shells": {"Mo 4d": {"electrons_per_atom": 5.2, "centre_eV": -3.3, "lower_mark_eV": -6.6, "upper_mark_eV": -0.8}, "Pt 5d": {"electrons_per_atom": 8.8, "centre_eV": -4.27, "lower_mark_eV": -6.6, "upper_mark_eV": -1.6}}, "states_at_the_fermi_level_per_eV_per_atom": 0.69, "mean_states_per_eV_per_atom_in_ranges_from_the_fermi_level": {"−1.5 to 0 eV": 0.58, "−0.3 to 0 eV": 0.55, "0 to 0.3 eV": 0.75, "0 to 1.5 eV": 1.03}, "shares_at_the_fermi_level_percent": {"Mo 4d": 48, "Pt 5d": 42, "the rest": 10}, "states_at_the_fermi_level_per_eV_per_atom_of_its_element": {"Mo 4d": 0.99, "Pt 5d": 0.43}}, "structure": {"cell": {"a": 2.754, "b": 14.625, "c": 4.505}, "sites": [["Mo", "4c", 0, 0.1144, 0.25], ["Pt", "4c", 0, 0.4486, 0.25], ["Pt", "4c", 0, 0.7795, 0.25]], "relaxed_in": "r²SCAN", "starting_structure": "a calculated one from the Alexandria database"}, "ground_state": {"method": "r²SCAN", "program": "our DFT code", "energy_above_hull_meV_per_atom": 28, "magnetic_order": "none"}, "notes_on_the_results": {"notes": ["Within 1.5 eV of the Fermi level the density of states, per eV and atom and averaged over about 0.1 eV, is highest (1.45) at +1.20 eV. Within 1.5 eV of the Fermi level it is lowest (0.45) at −0.30 eV.", "The remaining notes are on the crystal's structure and ground state.", "The crystal lies 28 meV per atom above another structure of this formula, one from the Materials Project in space group Immm."]}, "run_times": {"this_property": ["Our DFT code, r²SCAN single point with density of states (6 atoms, 1,352 k-points, 8,640-point k-mesh for the density of states): 27 s on 16 vCPUs (AMD EPYC)."]}}